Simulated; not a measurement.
{"formula": "CsV2Cl6", "space_group": "C2/m", "property": "magnetic ordering temperature, exchange couplings and magnons", "method": {"name": "r²SCAN linear response, with a classical Monte Carlo", "program": "The DFT code and UppASD 6.0.2"}, "notes": ["These values belong to the calculated collinear order, which may well not be the real one, and another order would have others.", "The spins are turned slightly, with all the electrons free to relax, and the energy is mapped on E = −Σ J e·e over pairs of unit vectors, so a positive J favours parallel spins.", "The response leaves out the U with which the crystal was relaxed.", "The Curie–Weiss temperature is much rougher than an ordering temperature, and can have the wrong sign where couplings compete.", "A coupling's neighbours are the number of such pairs that an atom of its first site has, on average.", "The remaining notes are on the crystal's structure and ground state.", "r²SCAN+U+rVV10 can choose the wrong magnetic order, or give one to a crystal that really has none.", "With a U, an order of the d orbitals can distort a crystal far more than it really does."], "caution": "Some of these results are doubtful; see the notes after them.", "values": {"curie_temperature_K": 50, "mean_field_temperature_K": 126, "curie_weiss_temperature_K": 126, "model_keeps_the_order": true, "magnon_bandwidth_meV": 50, "spin_wave_stiffness_meV_Å2": 25, "exchange_stiffness_pJ_per_m": 0.19, "mean_spins_with_what_they_induce_μB": {"V": 2.5}, "chief_couplings": [{"pair": "V–V", "distance_Å": 3.63, "neighbours": 1, "J_meV": 16.0}, {"pair": "V–V", "distance_Å": 3.63, "neighbours": 2, "J_meV": 7.2}, {"pair": "V–V", "distance_Å": 6.3, "neighbours": 4, "J_meV": 0.23}, {"pair": "V–V", "distance_Å": 7.29, "neighbours": 1, "J_meV": 0.6}, {"pair": "V–V", "distance_Å": 10.68, "neighbours": 4, "J_meV": 0.0}]}, "structure": {"cell": {"a": 6.28, "b": 10.922, "c": 7.808, "beta": 90.19}, "sites": [["Cs", "2a", 0, 0, 0], ["V", "4h", 0, 0.3335, 0.5], ["Cl", "4i", 0.3722, 0, 0.3203], ["Cl", "8j", 0.1814, 0.1818, 0.6762]], "relaxed_in": "r²SCAN+U+rVV10 (U = 1 eV on V)", "starting_structure": "a calculated one from the Alexandria database"}, "ground_state": {"method": "r²SCAN+U+rVV10", "program": "dft", "energy_above_hull_meV_per_atom": 44, "magnetic_order": "ferromagnetic", "kind_of_order_is_decided_in_this_method": false}, "notes_on_the_results": {"notes": ["An oxide or a halide without a gap is often a false metal, whose couplings can be far from the real crystal's.", "In this calculation it is a metal.", "All of one atom's couplings add up to: V +32.7 meV. The model fades them out between 12 and 24 Å, and each sum is of the faded ones, though the chief couplings are given whole.", "In the model this order is stable against every small turn, so no spiral, canting or other order lies lower.", "In one direction its order has next to no stiffness, since its layers or chains are hardly coupled or since couplings cancel, and a lone layer or chain of such spins never quite orders. So the Monte Carlo's figure is only an estimate: the temperature at which the order spreads across the finite sample that was simulated, or across one of its layers. Whether and where the real crystal orders would depend on its anisotropy and on quantum fluctuations, which are left out.", "The magnons are from linear spin-wave theory without anisotropy. Their stiffness is the geometric mean of three principal values that run from 1.8 to 120 meV Å². The higher magnons would be broadened by the electrons' spin flips.", "The response is on a k-mesh of 384 points, with a smearing of 0.1 eV. The DFT code warned that this smearing is too wide for a gap on that mesh, so the couplings may be far from those at 0 K.", "A metal's distant couplings converge slowly. In our test on 142 metals of up to 16 atoms, by the force theorem, a k-mesh 1.5 times as fine, with the couplings faded out by 36 Å, changed the mean-field temperature by a median 1%. It changed those stiffnesses and magnon speeds that we would give as values by a median 3%, and one in ten by over 14%, and it reversed the order's stability against small turns in 9 of the metals.", "The remaining notes are on the crystal's structure and ground state.", "The crystal's structure is within 0.1 Å of space group P-31m.", "The crystal's relaxation began in space group P-31m with 9 atoms in the primitive cell, and didn't keep that symmetry.", "The magnetic order is undecided, since the lowest states are too close to rank with confidence.", "The crystal comes out as a metal with its U, which suits insulators: a U favours moments, and an order of charges or orbitals that would open a gap can be missed."]}, "run_times": {"this_property": ["r²SCAN single point (9 atoms, 60 k-points, spin-polarised, light settings): 36 s on 4 vCPUs (Intel Xeon).", "r²SCAN single point with exchange couplings (9 atoms, 384 k-points, spin-polarised): 7.5 min on 8 vCPUs (Intel Xeon).", "UppASD, classical Heisenberg Monte Carlo temperature scan with the model's ground state and spin waves (2 spins and 432 couplings per cell, supercells of some thousands of spins): 5.2 min on 2 vCPUs (AMD EPYC).", "Together these used 73 vCPU-minutes."]}}